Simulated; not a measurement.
{"formula": "BaScBSe4", "space_group": "P2_1/m", "property": "elastic stiffness", "method": {"name": "r²SCAN, from the stresses under small strains with the atoms relaxed, at 0 K", "program": "dft", "known_error": "In our tests of r²SCAN on semiconductors and insulators without moments, the bulk modulus was typically 6% from the measured one (167 crystals), and the shear modulus 4%, mostly too high (57)."}, "notes": ["The remaining notes are on the crystal's structure and ground state.", "The gap in r²SCAN is typically 20 to 30% too narrow, by our tests."], "caution": "Some of these results are doubtful; see the notes after them.", "values": {"bulk_modulus_GPa": null, "shear_modulus_GPa": null, "young_modulus_GPa": null, "poisson_ratio": null, "elastically_stable": null, "elastic_constants_GPa": null, "density_g_per_cm3": 4.97}, "structure": {"cell": {"a": 6.288, "b": 6.702, "c": 8.496, "beta": 108.19}, "sites": [["Ba", "2e", 0.2374, 0.25, 0.4339], ["Sc", "2e", 0.2676, 0.25, 0.9458], ["B", "2e", 0.7139, 0.25, 0.8271], ["Se", "2e", 0.9008, 0.25, 0.6615], ["Se", "2e", 0.9251, 0.25, 0.0651], ["Se", "4f", 0.4979, 0.506, 0.2108]], "relaxed_in": "r²SCAN", "starting_structure": "a calculated one from the Alexandria database"}, "ground_state": {"method": "r²SCAN", "program": "dft", "energy_above_hull_meV_per_atom": 85, "magnetic_order": "none"}, "notes_on_the_results": {"notes": ["Two cells with opposite strains lie on average 0.06 meV per atom lower than they would if their stress were linear in the strain, so the stresses give no reliable elastic constants. That happens where the structure is a shallow saddle at 0 K, so that a small strain of either sign tips its atoms off their places.", "A linear fit to the stresses all the same gives, in GPa, C₁₁ = 89.7, C₁₂ = 24.3, C₁₃ = 25.2, C₂₂ = 76.8, C₂₃ = 20.5, C₃₃ = 98.1, C₄₄ = 21.9, C₅₅ = 24.1, C₆₆ = −38.4, C₁₅ = −18.9, C₂₅ = 0.4, C₃₅ = 1.3, C₄₆ = −1.5 (atoms relaxed under strains of about 1%, x along a and y in the plane of a and b). By those the crystal would be mechanically unstable, but such a fit can't show that it is. These numbers may be far off, and don't count as results."]}, "run_times": {"this_property": ["r²SCAN relaxation in a fixed cell for the elastic constants, 9 runs (14 atoms, 60 k-points): from 8 s (1 step) to 46 s (7 steps) on 16 vCPUs (Intel Xeon), summing to 3.8 min."]}}